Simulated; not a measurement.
{"formula": "ZrSiAs", "space_group": "P4/nmm", "property": "optical response and colour of a metal", "method": {"name": "r²SCAN", "program": "dft", "known_error": "In our tests on 21 metals, its reflectance near 633 nm missed the measured one by 4 percentage points in the median, but by 19 to 28 in copper, TiN and AuAl₂, and in an earlier test by 38 in VN."}, "notes": ["The spectrum is that of independent particles, without local fields or spin–orbit coupling. The free electrons' damping isn't calculated, but taken as 0.1 eV. The transitions between bands are smeared by 0.1 eV, and their lifetimes, which would smooth peaks and dips, are left out.", "A reflectance is a flat surface's at normal incidence, and the colour is that of its mirror reflection in daylight. They and ε are means over polarisations. The film is free-standing and has that mean ε, and the sunlight is AM1.5G. The sphere is far smaller than the wavelength, and a value for a range is a mean over photon energy. The dip is the lowest clear local minimum from 390 to 750 nm, and its place is only rough.", "The lowest plasmon is taken as the first energy at which ε₁ rises through zero with an ε₂ under 2, or under 5 if that zero is sharp. The strongest peak of energy loss can lie far higher. Over 8 eV ε₁ often grazes zero, so the plasmon can be many eV wide, and another zero could have counted. Its energy hasn't been tested against measurement."], "caution": "The crystal's structure or ground state is in some doubt; see the notes after the results.", "structure": {"origin_choice": 2, "cell": {"a": 3.618, "c": 8.327}, "sites": [["Zr", "2c", 0.25, 0.25, 0.2648], ["Si", "2a", 0.75, 0.25, 0], ["As", "2c", 0.25, 0.25, 0.6168]], "relaxed_in": "r²SCAN", "starting_structure": "a calculated one from the Alexandria database"}, "values": {"unscreened_plasma_energy_of_free_electrons_eV": 4.94, "least_unscreened_plasma_energy_over_polarisations_eV": 2.33, "polarisation_of_plasmon_and_onset": "across c", "lowest_plasmon_eV": 18.69, "interband_onset_eV": null, "reflectance_percent": {"450 nm": 49, "550 nm": 46, "633 nm": 41, "650 nm": 41}, "permittivity_at_633_nm": {"ε1": 9.9, "ε2": 12}, "dip_in_reflectance": {"wavelength_nm": 620, "reflectance_percent": 40}, "interband_ε2": {"0.5 eV": 28, "0.75 eV": 17, "1 eV": 15, "1.25 eV": 12, "1.5 eV": 11, "2 eV": 12, "3 eV": 19, "5 eV": 15}, "colour_CIELAB": {"L*": 73, "a*": -5, "b*": -5, "C*": 7}, "sunlight_absorbed_by_an_opaque_piece_percent": 49, "daylight_through_a_10_nm_film_percent": 26, "width_of_hyperbolic_range_eV": 0.0, "absorption_of_a_small_sphere_in_water_um2_per_um3": {"400 to 700 nm": 9.7, "700 to 1350 nm": 7.1}, "mean_interband_ε2_from_800_to_2500_nm": 15}, "ground_state": {"method": "r²SCAN", "program": "dft", "energy_above_hull_meV_per_atom": 64, "magnetic_order": "none"}, "notes_on_the_results": {"notes": ["The free electrons' plasma energy is 4.94 eV (5.8 across c and 2.3 along c). The plasmon is given for light polarised across c, where the crystal conducts best. That polarisation's ε₁ first rises through zero at 1.52 eV, but with an ε₂ of 11 that is too damped to count as a plasmon. The lowest zero that is sharp, or has little loss, is the plasmon at 18.69 eV.", "Up to 8 eV, the mean ε₂ of the transitions between bands has a local peak of 21 at 2.5 eV. For light polarised across c, the ε₂ of the transitions between bands is already over 1 at 0.3 eV, the lowest energy that is looked at, so no onset is given. A clear window, in which it stays under 1 just above the plasmon, is looked for only where the plasmon lies under 5 eV.", "At 633 nm, depending on the polarisation, it reflects 39% across c and 43% along c, a contrast of 4 points.", "Between 0.5 and 5 eV, a small sphere of it in water absorbs with its most prominent peak at 1.52 eV, where its cross-section for each volume is 9.8 μm² per μm³ and ε is 0.05 + 11i for the polarisation that absorbs most. By 5 eV that cross-section has risen further, to 35. The sphere's plasmon needs ε₁ near −3.5 and a small ε₂.", "From 0.38 eV to 1.51 eV, ε₁ is negative for one polarisation and positive for another, and that is the widest of several such stretches. But to count as hyperbolic it has to be larger in size than ε₂ in both, and no such range is 0.05 eV wide. Within that stretch it comes nearest at 0.96 eV, where ε is −21 + 21i across c and 12 + 13i along c.", "The remaining notes are on the crystal's structure and ground state.", "Learned potentials relaxed some other structures of this formula and put them higher, and DFT didn't calculate them, so one may still be lower."]}, "run_times": {"this_property": ["r²SCAN single point with independent-particle optics (6 atoms, 576 k-points, 75 bands, k·p interpolation between the k-points): 83 s on 4 vCPUs (Intel Xeon)."]}}